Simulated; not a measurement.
{"series": "A free film of wurtzite (P6₃mc) ZnO with (10-10) faces, 6 layers of cations thick, in a 2×1 cell, at its crystal's own lattice, with n × (H2O taken up) on each face of the cell", "what_changes": "the number n", "about": "These values are gathered from the members' own records, and the series may have further members that aren't given here. A pair of members is compared in the methods that have both. The methods disagree on it if two put it in opposite orders, each by more than any stated margin, and it's otherwise too close to tell if one is within that margin. Signs are counted likewise. A percentage is null where the mean size is within the margin. Agreement between methods doesn't show that they're right.", "quantities": [{"quantity": "the mean surface energy of its two faces, against free H2O at 0 K, in J/m²", "methods_and_checks": ["Single points, in VASP unless another code is named, on r²SCAN+rVV10 structures that the learned potential PET-MAD searched, at 0 K with static nuclei. One-shot HSE06 is HSE06's energy and levels on r²SCAN+rVV10's orbitals, without self-consistency. r²SCAN+rVV10's adsorption energies of water, with no vibrations, against 10 heats measured on oxides' powders: 39% off on average (our mark is 25%), and 10 are too large in size; the changes between them are 59% off (mark 50%), and 26 of 33 go the right way. This missed our marks. r²SCAN+rVV10's adsorption energies of water and ammonia, with no vibrations, against 6 from thermal desorption off single faces of TiO2 and MgO: 24% off on average (our mark is 25%), and 5 are too large in size; the changes between them are 40% off (mark 50%), and 6 of 6 go the right way. This met our marks. r²SCAN+rVV10's surface energies with water, against 7 measured on powders: 62% off on average (our mark is 25%), and 0 are too large in size; the changes between them are 92% off (mark 50%), and 13 of 17 go the right way. This missed our marks. A search with twice the effort, from another seed, found a lower form, by over 0.02 J/m², in 3 of 34 films with an ending or moved ions that keep their phase. The largest gain was 0.09 J/m², or 8% of their mean surface energy. The records give the forms so found, but a film with no such start may have missed as much."], "members": [{"member": "n = 1", "r²SCAN+rVV10": 0.642, "r²SCAN": 0.515, "PBEsol": 0.418, "LDA": 0.41, "one-shot HSE06": 0.452}, {"member": "n = 2", "note": "It lies on another cut of the crystal than the one that breaks the fewest bonds, on which it ended higher or left its phase. Its cut leaves part of a rumpled layer on each face, so each of its layers here joins parts of two. Like films may lie on either cut, and a difference between them can be mainly due to that. The bare film that its change counts from lies on another cut of the crystal, so that change includes rearranging the film from one cut to the other.", "r²SCAN+rVV10": -0.212, "r²SCAN": -0.283, "PBEsol": -0.271, "LDA": -0.42, "one-shot HSE06": -0.291}, {"member": "n = 3", "note": "It lies on another cut of the crystal than the one that breaks the fewest bonds, on which it ended higher or left its phase. Its cut leaves part of a rumpled layer on each face, so each of its layers here joins parts of two. Like films may lie on either cut, and a difference between them can be mainly due to that. The bare film that its change counts from lies on another cut of the crystal, so that change includes rearranging the film from one cut to the other. Some of its molecules are on no cation, and its levels depend on how those are turned, so they aren't compared.", "r²SCAN+rVV10": -0.599, "r²SCAN": -0.611, "PBEsol": -0.671, "LDA": -1.027, "one-shot HSE06": -0.54}, {"member": "n = 5", "note": "It lies on another cut of the crystal than the one that breaks the fewest bonds, on which it ended higher or left its phase. Its cut leaves part of a rumpled layer on each face, so each of its layers here joins parts of two. Like films may lie on either cut, and a difference between them can be mainly due to that. The bare film that its change counts from lies on another cut of the crystal, so that change includes rearranging the film from one cut to the other. Some of its molecules are on no cation, and its levels depend on how those are turned, so they aren't compared.", "r²SCAN+rVV10": -1.247, "r²SCAN": -1.173, "PBEsol": -1.26, "LDA": -1.838, "one-shot HSE06": -1.006}], "agreement": {"margin": 0.02, "all methods": {"on_each_member's_sign": {"agree": 4, "disagree": 0}, "on_each_pair's_order": {"agree": 6, "disagree": 0}}, "r²SCAN against r²SCAN+rVV10": {"on_each_member's_sign": {"agree": 4, "disagree": 0}, "on_each_pair's_order": {"agree": 6, "disagree": 0}, "mean_difference": -0.034, "mean_absolute_difference_as_percent_of_the_mean_size": 10.5, "mean_absolute_difference_in_changes_between_members_as_percent_of_their_mean_size": 10.9}, "PBEsol against r²SCAN+rVV10": {"on_each_member's_sign": {"agree": 4, "disagree": 0}, "on_each_pair's_order": {"agree": 6, "disagree": 0}, "mean_difference": -0.092, "mean_absolute_difference_as_percent_of_the_mean_size": 13.6, "mean_absolute_difference_in_changes_between_members_as_percent_of_their_mean_size": 10.7}, "LDA against r²SCAN+rVV10": {"on_each_member's_sign": {"agree": 4, "disagree": 0}, "on_each_pair's_order": {"agree": 6, "disagree": 0}, "mean_difference": -0.365, "mean_absolute_difference_as_percent_of_the_mean_size": 54.0, "mean_absolute_difference_in_changes_between_members_as_percent_of_their_mean_size": 22.2}, "one-shot HSE06 against r²SCAN+rVV10": {"on_each_member's_sign": {"agree": 4, "disagree": 0}, "on_each_pair's_order": {"agree": 6, "disagree": 0}, "mean_difference": 0.00775, "mean_absolute_difference_as_percent_of_the_mean_size": 21.1, "mean_absolute_difference_in_changes_between_members_as_percent_of_their_mean_size": 23.6}}}, {"quantity": "the film's energy over the compound's usual crystal, against free H2O at 0 K, in meV per cation", "methods_and_checks": ["Single points, in VASP unless another code is named, on r²SCAN+rVV10 structures that the learned potential PET-MAD searched, at 0 K with static nuclei. One-shot HSE06 is HSE06's energy and levels on r²SCAN+rVV10's orbitals, without self-consistency. r²SCAN+rVV10's adsorption energies of water, with no vibrations, against 10 heats measured on oxides' powders: 39% off on average (our mark is 25%), and 10 are too large in size; the changes between them are 59% off (mark 50%), and 26 of 33 go the right way. This missed our marks. r²SCAN+rVV10's adsorption energies of water and ammonia, with no vibrations, against 6 from thermal desorption off single faces of TiO2 and MgO: 24% off on average (our mark is 25%), and 5 are too large in size; the changes between them are 40% off (mark 50%), and 6 of 6 go the right way. This met our marks. r²SCAN+rVV10's surface energies with water, against 7 measured on powders: 62% off on average (our mark is 25%), and 0 are too large in size; the changes between them are 92% off (mark 50%), and 13 of 17 go the right way. This missed our marks. A search with twice the effort, from another seed, found a lower form, by over 0.02 J/m², in 3 of 34 films with an ending or moved ions that keep their phase. The largest gain was 0.09 J/m², or 8% of their mean surface energy. The records give the forms so found, but a film with no such start may have missed as much."], "members": [{"member": "n = 1", "r²SCAN+rVV10": 112.2, "r²SCAN": 90.0, "PBEsol": 73.0, "LDA": 71.6, "one-shot HSE06": 79.0}, {"member": "n = 2", "note": "It lies on another cut of the crystal than the one that breaks the fewest bonds, on which it ended higher or left its phase. Its cut leaves part of a rumpled layer on each face, so each of its layers here joins parts of two. Like films may lie on either cut, and a difference between them can be mainly due to that. The bare film that its change counts from lies on another cut of the crystal, so that change includes rearranging the film from one cut to the other.", "r²SCAN+rVV10": -37.1, "r²SCAN": -49.4, "PBEsol": -47.4, "LDA": -73.3, "one-shot HSE06": -50.8}, {"member": "n = 3", "note": "It lies on another cut of the crystal than the one that breaks the fewest bonds, on which it ended higher or left its phase. Its cut leaves part of a rumpled layer on each face, so each of its layers here joins parts of two. Like films may lie on either cut, and a difference between them can be mainly due to that. The bare film that its change counts from lies on another cut of the crystal, so that change includes rearranging the film from one cut to the other. Some of its molecules are on no cation, and its levels depend on how those are turned, so they aren't compared.", "r²SCAN+rVV10": -104.7, "r²SCAN": -106.7, "PBEsol": -117.2, "LDA": -179.4, "one-shot HSE06": -94.3}, {"member": "n = 5", "note": "It lies on another cut of the crystal than the one that breaks the fewest bonds, on which it ended higher or left its phase. Its cut leaves part of a rumpled layer on each face, so each of its layers here joins parts of two. Like films may lie on either cut, and a difference between them can be mainly due to that. The bare film that its change counts from lies on another cut of the crystal, so that change includes rearranging the film from one cut to the other. Some of its molecules are on no cation, and its levels depend on how those are turned, so they aren't compared.", "r²SCAN+rVV10": -218.0, "r²SCAN": -205.1, "PBEsol": -220.2, "LDA": -321.3, "one-shot HSE06": -175.8}], "agreement": {"margin": 3.0, "all methods": {"on_each_member's_sign": {"agree": 4, "disagree": 0}, "on_each_pair's_order": {"agree": 6, "disagree": 0}}, "r²SCAN against r²SCAN+rVV10": {"on_each_member's_sign": {"agree": 4, "disagree": 0}, "on_each_pair's_order": {"agree": 6, "disagree": 0}, "mean_difference": -5.9, "mean_absolute_difference_as_percent_of_the_mean_size": 10.5, "mean_absolute_difference_in_changes_between_members_as_percent_of_their_mean_size": 10.9}, "PBEsol against r²SCAN+rVV10": {"on_each_member's_sign": {"agree": 4, "disagree": 0}, "on_each_pair's_order": {"agree": 6, "disagree": 0}, "mean_difference": -16.0, "mean_absolute_difference_as_percent_of_the_mean_size": 13.6, "mean_absolute_difference_in_changes_between_members_as_percent_of_their_mean_size": 10.7}, "LDA against r²SCAN+rVV10": {"on_each_member's_sign": {"agree": 4, "disagree": 0}, "on_each_pair's_order": {"agree": 6, "disagree": 0}, "mean_difference": -63.7, "mean_absolute_difference_as_percent_of_the_mean_size": 54.0, "mean_absolute_difference_in_changes_between_members_as_percent_of_their_mean_size": 22.2}, "one-shot HSE06 against r²SCAN+rVV10": {"on_each_member's_sign": {"agree": 4, "disagree": 0}, "on_each_pair's_order": {"agree": 6, "disagree": 0}, "mean_difference": 1.42, "mean_absolute_difference_as_percent_of_the_mean_size": 21.1, "mean_absolute_difference_in_changes_between_members_as_percent_of_their_mean_size": 23.7}}}, {"quantity": "the film's gap, in eV", "methods_and_checks": ["Single points, in VASP unless another code is named, on r²SCAN+rVV10 structures that the learned potential PET-MAD searched, at 0 K with static nuclei. One-shot HSE06 is HSE06's energy and levels on r²SCAN+rVV10's orbitals, without self-consistency. The crystals' ionisation energies in HSE06, one-shot or self-consistent, against 9 from photoemission on oxides and GaN: 7% off on average (our mark is 10%), and 3 are too large in size; the changes between them are 71% off (mark 50%), and 24 of 27 go the right way. This missed our marks. A search with twice the effort, from another seed, found a lower form, by over 0.02 J/m², in 3 of 34 films with an ending or moved ions that keep their phase. The largest gain was 0.09 J/m², or 8% of their mean surface energy. The records give the forms so found, but a film with no such start may have missed as much. With hydrogen on the faces, the levels depend on which of several nearly tied arrangements is lowest. In 33 of our first 94 watered films with several forms, those within 0.1 eV of each other differed by over 0.5 eV in the vacuum's step, and by up to 1.9 eV, or 30% of an ionisation energy. One-shot gaps are wider than self-consistent ones by 10% in TiO2, 32% in CeO2, and within 5% of them in our other compounds that had both."], "members": [{"member": "n = 1", "r²SCAN+rVV10": 1.47, "one-shot HSE06": 2.83}, {"member": "n = 2", "note": "It lies on another cut of the crystal than the one that breaks the fewest bonds, on which it ended higher or left its phase. Its cut leaves part of a rumpled layer on each face, so each of its layers here joins parts of two. Like films may lie on either cut, and a difference between them can be mainly due to that. The bare film that its change counts from lies on another cut of the crystal, so that change includes rearranging the film from one cut to the other.", "r²SCAN+rVV10": 1.53, "one-shot HSE06": 2.9}, {"member": "n = 3", "note": "It lies on another cut of the crystal than the one that breaks the fewest bonds, on which it ended higher or left its phase. Its cut leaves part of a rumpled layer on each face, so each of its layers here joins parts of two. Like films may lie on either cut, and a difference between them can be mainly due to that. The bare film that its change counts from lies on another cut of the crystal, so that change includes rearranging the film from one cut to the other. Some of its molecules are on no cation, and its levels depend on how those are turned, so they aren't compared."}, {"member": "n = 5", "note": "It lies on another cut of the crystal than the one that breaks the fewest bonds, on which it ended higher or left its phase. Its cut leaves part of a rumpled layer on each face, so each of its layers here joins parts of two. Like films may lie on either cut, and a difference between them can be mainly due to that. The bare film that its change counts from lies on another cut of the crystal, so that change includes rearranging the film from one cut to the other. Some of its molecules are on no cation, and its levels depend on how those are turned, so they aren't compared."}], "agreement": {"margin": 0.05, "one-shot HSE06 against r²SCAN+rVV10": {"on_each_member's_sign": {"agree": 2, "disagree": 0}, "on_each_pair's_order": {"agree": 1, "disagree": 0}, "mean_difference": 1.36, "mean_absolute_difference_as_percent_of_the_mean_size": 91.0, "mean_absolute_difference_in_changes_between_members_as_percent_of_their_mean_size": 16.7}}}, {"quantity": "the crystal's ionisation energy through the film's faces, as their mean, in eV", "methods_and_checks": ["Single points, in VASP unless another code is named, on r²SCAN+rVV10 structures that the learned potential PET-MAD searched, at 0 K with static nuclei. One-shot HSE06 is HSE06's energy and levels on r²SCAN+rVV10's orbitals, without self-consistency. The crystals' ionisation energies in HSE06, one-shot or self-consistent, against 9 from photoemission on oxides and GaN: 7% off on average (our mark is 10%), and 3 are too large in size; the changes between them are 71% off (mark 50%), and 24 of 27 go the right way. This missed our marks. A search with twice the effort, from another seed, found a lower form, by over 0.02 J/m², in 3 of 34 films with an ending or moved ions that keep their phase. The largest gain was 0.09 J/m², or 8% of their mean surface energy. The records give the forms so found, but a film with no such start may have missed as much. With hydrogen on the faces, the levels depend on which of several nearly tied arrangements is lowest. In 33 of our first 94 watered films with several forms, those within 0.1 eV of each other differed by over 0.5 eV in the vacuum's step, and by up to 1.9 eV, or 30% of an ionisation energy. One-shot gaps are wider than self-consistent ones by 10% in TiO2, 32% in CeO2, and within 5% of them in our other compounds that had both."], "members": [{"member": "n = 1", "r²SCAN+rVV10": 5.91, "one-shot HSE06": 6.97}, {"member": "n = 2", "note": "It lies on another cut of the crystal than the one that breaks the fewest bonds, on which it ended higher or left its phase. Its cut leaves part of a rumpled layer on each face, so each of its layers here joins parts of two. Like films may lie on either cut, and a difference between them can be mainly due to that. The bare film that its change counts from lies on another cut of the crystal, so that change includes rearranging the film from one cut to the other.", "r²SCAN+rVV10": 5.2, "one-shot HSE06": 6.26}, {"member": "n = 3", "note": "It lies on another cut of the crystal than the one that breaks the fewest bonds, on which it ended higher or left its phase. Its cut leaves part of a rumpled layer on each face, so each of its layers here joins parts of two. Like films may lie on either cut, and a difference between them can be mainly due to that. The bare film that its change counts from lies on another cut of the crystal, so that change includes rearranging the film from one cut to the other. Some of its molecules are on no cation, and its levels depend on how those are turned, so they aren't compared."}, {"member": "n = 5", "note": "It lies on another cut of the crystal than the one that breaks the fewest bonds, on which it ended higher or left its phase. Its cut leaves part of a rumpled layer on each face, so each of its layers here joins parts of two. Like films may lie on either cut, and a difference between them can be mainly due to that. The bare film that its change counts from lies on another cut of the crystal, so that change includes rearranging the film from one cut to the other. Some of its molecules are on no cation, and its levels depend on how those are turned, so they aren't compared."}], "agreement": {"margin": 0.05, "one-shot HSE06 against r²SCAN+rVV10": {"on_each_member's_sign": {"agree": 2, "disagree": 0}, "on_each_pair's_order": {"agree": 1, "disagree": 0}, "mean_difference": 1.06, "mean_absolute_difference_as_percent_of_the_mean_size": 19.1, "mean_absolute_difference_in_changes_between_members_as_percent_of_their_mean_size": 0.0}}}, {"quantity": "the energy of the change from the bare film, against free H2O at 0 K, in eV for each (H2O taken up)", "methods_and_checks": ["Single points, in VASP unless another code is named, on r²SCAN+rVV10 structures that the learned potential PET-MAD searched, at 0 K with static nuclei. One-shot HSE06 is HSE06's energy and levels on r²SCAN+rVV10's orbitals, without self-consistency. r²SCAN+rVV10's adsorption energies of water, with no vibrations, against 10 heats measured on oxides' powders: 39% off on average (our mark is 25%), and 10 are too large in size; the changes between them are 59% off (mark 50%), and 26 of 33 go the right way. This missed our marks. r²SCAN+rVV10's adsorption energies of water and ammonia, with no vibrations, against 6 from thermal desorption off single faces of TiO2 and MgO: 24% off on average (our mark is 25%), and 5 are too large in size; the changes between them are 40% off (mark 50%), and 6 of 6 go the right way. This met our marks. r²SCAN+rVV10's surface energies with water, against 7 measured on powders: 62% off on average (our mark is 25%), and 0 are too large in size; the changes between them are 92% off (mark 50%), and 13 of 17 go the right way. This missed our marks. A search with twice the effort, from another seed, found a lower form, by over 0.02 J/m², in 3 of 34 films with an ending or moved ions that keep their phase. The largest gain was 0.09 J/m², or 8% of their mean surface energy. The records give the forms so found, but a film with no such start may have missed as much."], "members": [{"member": "n = 1", "r²SCAN+rVV10": -1.364, "r²SCAN": -1.263, "PBEsol": -1.22, "LDA": -1.518, "one-shot HSE06": -1.167}, {"member": "n = 2", "note": "It lies on another cut of the crystal than the one that breaks the fewest bonds, on which it ended higher or left its phase. Its cut leaves part of a rumpled layer on each face, so each of its layers here joins parts of two. Like films may lie on either cut, and a difference between them can be mainly due to that. The bare film that its change counts from lies on another cut of the crystal, so that change includes rearranging the film from one cut to the other.", "r²SCAN+rVV10": -1.578, "r²SCAN": -1.468, "PBEsol": -1.332, "LDA": -1.629, "one-shot HSE06": -1.363}, {"member": "n = 3", "note": "It lies on another cut of the crystal than the one that breaks the fewest bonds, on which it ended higher or left its phase. Its cut leaves part of a rumpled layer on each face, so each of its layers here joins parts of two. Like films may lie on either cut, and a difference between them can be mainly due to that. The bare film that its change counts from lies on another cut of the crystal, so that change includes rearranging the film from one cut to the other. Some of its molecules are on no cation, and its levels depend on how those are turned, so they aren't compared.", "r²SCAN+rVV10": -1.322, "r²SCAN": -1.208, "PBEsol": -1.168, "LDA": -1.51, "one-shot HSE06": -1.083}, {"member": "n = 5", "note": "It lies on another cut of the crystal than the one that breaks the fewest bonds, on which it ended higher or left its phase. Its cut leaves part of a rumpled layer on each face, so each of its layers here joins parts of two. Like films may lie on either cut, and a difference between them can be mainly due to that. The bare film that its change counts from lies on another cut of the crystal, so that change includes rearranging the film from one cut to the other. Some of its molecules are on no cation, and its levels depend on how those are turned, so they aren't compared.", "r²SCAN+rVV10": -1.065, "r²SCAN": -0.961, "PBEsol": -0.948, "LDA": -1.247, "one-shot HSE06": -0.845}], "agreement": {"margin": 0.03, "all methods": {"on_each_member's_sign": {"agree": 4, "disagree": 0}, "on_each_pair's_order": {"agree": 5, "disagree": 0, "too_close_to_tell": 1}}, "r²SCAN against r²SCAN+rVV10": {"on_each_member's_sign": {"agree": 4, "disagree": 0}, "on_each_pair's_order": {"agree": 6, "disagree": 0}, "mean_difference": 0.107, "mean_absolute_difference_as_percent_of_the_mean_size": 8.1, "mean_absolute_difference_in_changes_between_members_as_percent_of_their_mean_size": 2.8}, "PBEsol against r²SCAN+rVV10": {"on_each_member's_sign": {"agree": 4, "disagree": 0}, "on_each_pair's_order": {"agree": 6, "disagree": 0}, "mean_difference": 0.165, "mean_absolute_difference_as_percent_of_the_mean_size": 12.4, "mean_absolute_difference_in_changes_between_members_as_percent_of_their_mean_size": 25.1}, "LDA against r²SCAN+rVV10": {"on_each_member's_sign": {"agree": 4, "disagree": 0}, "on_each_pair's_order": {"agree": 5, "disagree": 0, "too_close_to_tell": 1}, "mean_difference": -0.144, "mean_absolute_difference_as_percent_of_the_mean_size": 10.8, "mean_absolute_difference_in_changes_between_members_as_percent_of_their_mean_size": 27.8}, "one-shot HSE06 against r²SCAN+rVV10": {"on_each_member's_sign": {"agree": 4, "disagree": 0}, "on_each_pair's_order": {"agree": 6, "disagree": 0}, "mean_difference": 0.218, "mean_absolute_difference_as_percent_of_the_mean_size": 16.3, "mean_absolute_difference_in_changes_between_members_as_percent_of_their_mean_size": 8.3}}}, {"quantity": "the mean surface stress, in N/m", "methods_and_checks": ["Single points, in VASP unless another code is named, on r²SCAN+rVV10 structures that the learned potential PET-MAD searched, at 0 K with static nuclei. One-shot HSE06 is HSE06's energy and levels on r²SCAN+rVV10's orbitals, without self-consistency. It hasn't been checked against measurements. A search with twice the effort, from another seed, found a lower form, by over 0.02 J/m², in 3 of 34 films with an ending or moved ions that keep their phase. The largest gain was 0.09 J/m², or 8% of their mean surface energy. The records give the forms so found, but a film with no such start may have missed as much."], "members": [{"member": "n = 1", "r²SCAN+rVV10": -0.11}, {"member": "n = 2", "note": "It lies on another cut of the crystal than the one that breaks the fewest bonds, on which it ended higher or left its phase. Its cut leaves part of a rumpled layer on each face, so each of its layers here joins parts of two. Like films may lie on either cut, and a difference between them can be mainly due to that. The bare film that its change counts from lies on another cut of the crystal, so that change includes rearranging the film from one cut to the other.", "r²SCAN+rVV10": 0.46}, {"member": "n = 3", "note": "It lies on another cut of the crystal than the one that breaks the fewest bonds, on which it ended higher or left its phase. Its cut leaves part of a rumpled layer on each face, so each of its layers here joins parts of two. Like films may lie on either cut, and a difference between them can be mainly due to that. The bare film that its change counts from lies on another cut of the crystal, so that change includes rearranging the film from one cut to the other. Some of its molecules are on no cation, and its levels depend on how those are turned, so they aren't compared.", "r²SCAN+rVV10": -0.58}, {"member": "n = 5", "note": "It lies on another cut of the crystal than the one that breaks the fewest bonds, on which it ended higher or left its phase. Its cut leaves part of a rumpled layer on each face, so each of its layers here joins parts of two. Like films may lie on either cut, and a difference between them can be mainly due to that. The bare film that its change counts from lies on another cut of the crystal, so that change includes rearranging the film from one cut to the other. Some of its molecules are on no cation, and its levels depend on how those are turned, so they aren't compared.", "r²SCAN+rVV10": 0.05}]}, {"quantity": "the polar shift in the film's middle, as a percentage of the crystal's", "methods_and_checks": ["Single points, in VASP unless another code is named, on r²SCAN+rVV10 structures that the learned potential PET-MAD searched, at 0 K with static nuclei. One-shot HSE06 is HSE06's energy and levels on r²SCAN+rVV10's orbitals, without self-consistency. It hasn't been checked against measurements. A search with twice the effort, from another seed, found a lower form, by over 0.02 J/m², in 3 of 34 films with an ending or moved ions that keep their phase. The largest gain was 0.09 J/m², or 8% of their mean surface energy. The records give the forms so found, but a film with no such start may have missed as much. With hydrogen on the faces, the levels depend on which of several nearly tied arrangements is lowest. In 33 of our first 94 watered films with several forms, those within 0.1 eV of each other differed by over 0.5 eV in the vacuum's step, and by up to 1.9 eV, or 30% of an ionisation energy."], "members": [{"member": "n = 1", "r²SCAN+rVV10": 100.0}, {"member": "n = 2", "note": "It lies on another cut of the crystal than the one that breaks the fewest bonds, on which it ended higher or left its phase. Its cut leaves part of a rumpled layer on each face, so each of its layers here joins parts of two. Like films may lie on either cut, and a difference between them can be mainly due to that. The bare film that its change counts from lies on another cut of the crystal, so that change includes rearranging the film from one cut to the other.", "r²SCAN+rVV10": 100.0}, {"member": "n = 3", "note": "It lies on another cut of the crystal than the one that breaks the fewest bonds, on which it ended higher or left its phase. Its cut leaves part of a rumpled layer on each face, so each of its layers here joins parts of two. Like films may lie on either cut, and a difference between them can be mainly due to that. The bare film that its change counts from lies on another cut of the crystal, so that change includes rearranging the film from one cut to the other. Some of its molecules are on no cation, and its levels depend on how those are turned, so they aren't compared.", "r²SCAN+rVV10": 100.0}, {"member": "n = 5", "note": "It lies on another cut of the crystal than the one that breaks the fewest bonds, on which it ended higher or left its phase. Its cut leaves part of a rumpled layer on each face, so each of its layers here joins parts of two. Like films may lie on either cut, and a difference between them can be mainly due to that. The bare film that its change counts from lies on another cut of the crystal, so that change includes rearranging the film from one cut to the other. Some of its molecules are on no cation, and its levels depend on how those are turned, so they aren't compared.", "r²SCAN+rVV10": 100.0}]}]}